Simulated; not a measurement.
{"formula": "RaNiO2", "space_group": "Cmcm", "property": "spin–orbit splittings at the band edges", "method": {"name": "r²SCAN with spin–orbit coupling", "program": "dft", "known_error": "In our tests on 11 semiconductors with no atom heavier than tellurium, r²SCAN's split-off energies were typically 5% under the measured ones (in Carrier and Wei, arXiv:cond-mat/0403409), while its gaps are usually too narrow, and its spin splittings have had only one test against measurement (Sakano et al., arXiv:1205.3005)."}, "notes": ["The bands, and so the gap, were made self-consistent with spin–orbit coupling, with no atom moved.", "The crystal has an inversion, which with time reversal keeps every level twofold, so no band's spins are split.", "Coordinates of k are in the reciprocal axes of the conventional cell.", "The remaining notes are on the crystal's structure and ground state.", "Nearly all the compounds of Ra from which the hull is built are copies of like elements' compounds, so a missing competing phase is likelier than usual.", "In a compound of low-spin Fe, Co or Ni without moments, the gap in r²SCAN+U can be too wide as well as too narrow."], "structure": {"cell": {"a": 5.831, "b": 9.571, "c": 4.792}, "sites": [["Ra", "4c", 0, 0.3447, 0.25], ["Ni", "4a", 0, 0, 0], ["O", "8g", 0.2157, 0.0767, 0.25]], "relaxed_in": "r²SCAN+U (U = 2.4 eV on Ni)", "starting_structure": "a guess, made by putting other elements into another crystal's structure, with its cell estimated from like compounds, by learned potentials and a fit to DFT's volumes"}, "values": {"r²SCAN_gap_without_the_coupling_eV": 0.88, "r²SCAN_gap_with_the_coupling_eV": 0.88, "valence_top_at": "Γ", "conduction_bottom_at": "near k = (0.5, 0.5, 0.3)", "valence_spin_splitting_meV": 0, "valence_spin_splitting_coefficient_α_eV_Å": 0, "conduction_spin_splitting_meV": 0, "conduction_spin_splitting_coefficient_α_eV_Å": 0}, "ground_state": {"method": "r²SCAN+U", "program": "dft", "energy_above_hull_meV_per_atom": 0, "magnetic_order": "none"}, "notes_on_the_results": {"notes": ["Without the coupling, neither edge is a threefold level that lies clear of the other bands, so no split-off energy is given."]}, "run_times": {"this_property": ["r²SCAN single point, 2 runs (8 atoms): 10 s (72 k-points) and 23 s (288 k-points) on 4 vCPUs (Intel Xeon).", "r²SCAN single point with band energies, 2 runs (8 atoms, 160 k-points): 19 s (bands at 26 k-points) and 37 s (bands at 172 k-points) on 4 vCPUs (Intel Xeon).", "r²SCAN+SOC single point with band energies (8 atoms, 120 k-points, with a search for the band edges over many further k-points): 2.0 min on 16 vCPUs (Intel Xeon).", "Together these used 38 vCPU-minutes."]}}